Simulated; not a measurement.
{"formula": "KN2SO2F5", "space_group": "P2_1/m", "property": "spin–orbit splittings at the band edges", "method": {"name": "r²SCAN with spin–orbit coupling", "program": "dft", "known_error": "In our tests on 11 semiconductors with no atom heavier than tellurium, r²SCAN's split-off energies were typically 5% under the measured ones (in Carrier and Wei, arXiv:cond-mat/0403409), while its gaps are usually too narrow, and its spin splittings have had only one test against measurement (Sakano et al., arXiv:1205.3005)."}, "notes": ["The bands, and so the gap, were made self-consistent with spin–orbit coupling, with no atom moved.", "The crystal has an inversion, which with time reversal keeps every level twofold, so no band's spins are split.", "Coordinates of k are in the reciprocal axes of the conventional cell.", "The remaining notes are on the crystal's structure and ground state.", "The gap in r²SCAN+rVV10 is typically 20 to 30% too narrow, by our tests."], "structure": {"cell": {"a": 5.091, "b": 5.287, "c": 10.544, "beta": 101.68}, "sites": [["K", "2e", 0.0386, 0.25, 0.1545], ["N", "2e", 0.297, 0.25, 0.8305], ["N", "2e", 0.515, 0.25, 0.9227], ["S", "2e", 0.3283, 0.25, 0.6729], ["O", "2e", 0.4705, 0.25, 0.0352], ["O", "2e", 0.7504, 0.25, 0.9053], ["F", "2e", 0.3313, 0.25, 0.5224], ["F", "4f", 0.0993, 0.0368, 0.643], ["F", "4f", 0.4471, 0.5318, 0.3118]], "relaxed_in": "r²SCAN+rVV10", "starting_structure": "a measured one from the Crystallography Open Database"}, "values": {"r²SCAN_gap_without_the_coupling_eV": 4.14, "r²SCAN_gap_with_the_coupling_eV": 4.14, "valence_top_at": "near k = (0.5, 0.42, 0)", "conduction_bottom_at": "near k = (0, 0.33, 0)", "valence_spin_splitting_meV": 0, "valence_spin_splitting_coefficient_α_eV_Å": 0, "conduction_spin_splitting_meV": 0, "conduction_spin_splitting_coefficient_α_eV_Å": 0}, "ground_state": {"method": "r²SCAN+rVV10", "program": "dft", "energy_above_hull_meV_per_atom": 296, "magnetic_order": "none"}, "notes_on_the_results": {"notes": ["Without the coupling, neither edge is a threefold level that lies clear of the other bands, so no split-off energy is given."]}, "run_times": {"this_property": ["r²SCAN single point (22 atoms, 36 k-points): 10 s on 4 vCPUs (AMD EPYC).", "r²SCAN single point (22 atoms, 144 k-points): 12 s on 16 vCPUs (AMD EPYC).", "r²SCAN single point with band energies, 2 runs (22 atoms, 36 k-points): 10 s (bands at 25 k-points) and 11 s (bands at 66 k-points) on 16 vCPUs (AMD EPYC).", "r²SCAN+SOC single point with band energies (22 atoms, 36 k-points, with a search for the band edges over many further k-points): 14 s on 16 vCPUs (AMD EPYC).", "Together these used 13 vCPU-minutes."]}}